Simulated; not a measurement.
{"formula": "Cs2O2", "space_group": "Immm", "property": "point defect", "of": {"defect": "F on O's site"}, "method": {"name": "HSE06 supercell at one k-point, with the atoms held where r²SCAN+rVV10 left them after a search in PBEsol, and corrected for its size", "program": "VASP 6.6.1, with our DFT code for the band gap and the permittivities, and pydefect 0.10.1 for the correction"}, "notes": ["Charges from +1 to −1 were calculated, in a supercell of 48 atoms whose images lie 9.8 Å apart. There, at one mean-value k-point, away from Γ, VASP relaxed nine defect structures with PBEsol, and then, with r²SCAN+rVV10, the best at each charge that the defect held. A relaxation stops, often at its first step in the second functional, once it is predicted to gain under 4 meV more in the first or 8 meV in the second, and that gain is counted. One that runs out of steps may have up to 50 meV left. The size correction (after Kumagai and Oba) uses a static permittivity of 6.7 to 7.4 by axis.", "Only the nearest neighbours are listed, so longer bonds may be left out.", "The remaining notes are on the crystal's structure and ground state.", "The gap in r²SCAN+rVV10 is typically 20 to 30% too narrow, by our tests."], "caution": "Some of these results are doubtful; see the notes after them.", "values": {"host_band_gap_eV": 3.22, "stable_charges": [0, -1], "further_charges_may_be_stable": true, "transition_levels": [{"charges": "0/-1", "above_valence_band_eV": 1.22, "below_conduction_band_eV": 2.01}]}, "structure": {"cell": {"a": 4.258, "b": 6.384, "c": 7.483}, "sites": [["Cs", "4i", 0, 0, 0.2517], ["O", "4g", 0, 0.383, 0]], "relaxed_in": "r²SCAN+rVV10", "starting_structure": "a measured one from the Crystallography Open Database"}, "ground_state": {"method": "r²SCAN+rVV10", "program": "our DFT code", "energy_above_hull_meV_per_atom": 0, "magnetic_order": "none"}, "notes_on_the_results": {"notes": ["VASP then ran HSE06 on two of the defect's structures and on the perfect cell, with the atoms held. Those are the states that were stable in r²SCAN or might become so, and the hybrid hasn't tested any other charge. The valence-band top is the perfect cell's highest level, moved by r²SCAN's step from its k-point to the true top, and the gap of 3.2 eV is HSE06's by our DFT code.", "As the Fermi level rises through the gap, the defect's charge goes from 0 to −1. (0/−1) lies 1.22 eV above the valence-band top and 2.01 eV below the conduction-band bottom. No positive state was found to be stable in the gap.", "Counting from the valence-band top, the study from r²SCAN+rVV10's energies, in the same gap, has (0/−1) at 1.10 eV.", "At a charge of 0, with one unpaired electron and 92% of the atoms' spin on one O, it has 1 O at 2.54 Å and 6 Cs at 2.82 to 3.04 Å, where O had 1 O at 1.49 Å and 4 Cs at 2.92 Å, and lies 0.5 Å off the site. At a charge of −1, it has 6 Cs at 2.71 to 3.10 Å and 1 O at 2.92 Å, where O had 1 O at 1.49 Å and 4 Cs at 2.92 Å, and lies 0.8 Å off the site.", "The study in r²SCAN has this doubt. By a count of its electrons it could be a donor, but no run at a positive charge gave a state that is counted. r²SCAN's valence band lies above HSE06's, and may cover a donor level. So any level near that band may be wrong, and a positive charge may be stable.", "HSE06 often makes so wide a gap too narrow, by a few tenths of an eV or, in the widest, by over 2 eV, so levels may lie further from one edge or both than is given, and one just inside the true gap may be missed."], "on_the_method": {"known_error": "Twenty donors' levels were 0.13 eV from measured ones on average, but the eight deeper than 0.1 eV were 0.3 off and the worst 1.2."}}, "run_times": {"this_property": ["Our DFT code, r²SCAN single point, 2 runs (4 atoms): 4 s (96 k-points) and 6 s (360 k-points) on 4 vCPUs (AMD EPYC).", "Our DFT code, r²SCAN single point with band energies, 3 runs (4 atoms, 96 k-points): from 4 s (bands at 15 k-points) to 7 s (bands at 126 k-points) on 4 vCPUs (AMD EPYC), summing to 15 s.", "Our DFT code, HSE06 single point with band energies (4 atoms, 108 k-points, bands at 2 k-points): 27 s on 16 vCPUs (Intel Xeon).", "Our DFT code, r²SCAN single point with band energies (4 atoms, 192 k-points, bands at 4 k-points): 3 s on 4 vCPUs (AMD EPYC 9R45).", "Our DFT code, r²SCAN DFPT Γ-point phonons, permittivity and Born charges with their ground state (4 atoms, 160 k-points, further k-points of its own for the field's response): 28 s on 4 vCPUs (Intel Xeon 6975P-C).", "pydefect, finite-size charge corrections, 9 runs: 2 to 3 s each on 4 vCPUs (AMD EPYC), summing to 21 s.", "Its runs, timed or not, include those on the perfect crystal, and the semilocal search for the defect's structures."]}}